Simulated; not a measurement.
{"material": "amorphous SiO₂/largely crystalline HfO₂ with an oxide layer of 50% Cs and 50% Te", "family": "dipole layers between amorphous silica and largely crystalline hafnia", "design": {"dopant": "Te", "codopant": "Cs", "share": 50}, "added_cations_1e14_per_cm2": {"Cs": 3.63, "Te": 3.63}, "method": "Learned potentials made this structure. NEP89 quenched the two films, and PET-MAD relaxed them, and then, with every mass set to 25 u, melted the middle of the stack at 5000 K, held it at 3200 K for 4.5 ps, cooled it to 1400 K in 9 ps and then to 100 K, and relaxed it. r²SCAN at 500 eV (PAW, Γ point, dipole correction) then relaxed it for up to 12 steps, towards 0.12 eV/Å. Atoms tagged 0 stayed where the potentials put them, and those tagged 2 moved as one body. The undoped stacks' and crystalline oxides' values were calculated beforehand in the DFT code, with the same PAW files. A threshold shift is the vacuum step of a blank, which is the same stack with a layer of HfO₂, less this stack's.", "check_against_measurements": "This method missed its check: for six elements, differences between mean shifts were 0.32 V off, where 0.25 was allowed and predicting no change gives 0.44. That supports a large change's direction, and not its size. The other quantities are unchecked. No measured shift was compared for Cs. No measured shift was compared for Te.", "limits": "There is no silicon channel, gate metal or fixed charge, and the layer was put at the interface by hand. The potentials have no explicit long-range electrostatics. PET-MAD's energies favour large dipoles more than r²SCAN's do, so it probably exaggerates differences between layers. The slab's free faces can set its gap. The melt's height is fixed by an assumed volume for each oxide, which the added thickness mostly repeats.", "note": "This is one small glass. Its step scatters from glass to glass by 0.6 to 1.2 V, depending on the layer, so only the mean of many is a prediction. A state's shares are as the DFT code divides it among the atoms, and another division would give other shares.", "zero_of_the_shifts": "The blank only adds HfO₂ to HfO₂, which should shift nothing, yet its vacuum step lies 0.26 ± 0.05 V from that of the stack with no layer, for an unknown cause. So the zero of these shifts is unsure by about that much, and those from the blank were mostly more negative than the measured ones.", "threshold_shift_of_all_cells_V": {"mean": -1.445, "standard_error": 0.093, "cells": 127, "mean_from_the_stack_with_no_layer": -1.183}, "r2SCAN": {"vacuum_step_hafnia_less_silica_eV": -0.256, "slab_gap_eV": 3.023, "highest_filled_state_shares": {"O": 0.92, "Si": 0.06, "Hf": 0.0, "Te": 0.0, "Cs": 0.02}, "lowest_empty_state_shares": {"O": 0.41, "Si": 0.0, "Hf": 0.07, "Te": 0.5, "Cs": 0.02}, "threshold_shift_V": -1.569, "largest_force_left_eV_per_angstrom": 0.109, "dopants": {"Cs": {"effective_coordination_number": 6.9, "oxygen_bond_angstrom": 3.14, "share_of_its_oxygens_on_Si": 0.58, "share_of_its_oxygens_on_Hf": 0.29}, "Te": {"effective_coordination_number": 3.04, "oxygen_bond_angstrom": 1.884, "share_of_its_oxygens_on_Si": 0.0, "share_of_its_oxygens_on_Hf": 0.75}}, "Si_O_Si_bridges": 47, "oxygens_on_one_Si": 2, "O_O_bonds": 0}, "structure_from_the_learned_potentials": {"cell_angstrom": [10.5, 10.5, 30.0], "elements": "O Si O O O O O O Si Si O O O Si O O O Si O O Si O O O Si Si O Si Si Si Si O O O O O O Si Si O Si O Si O O O O O Si Si O O O Si O O O Si O O Si O Si O O Si Si O O O O O Hf O O O Hf O O O O O O O O O Hf O Hf O O O O O O O Hf O O O O O Hf O Hf O O O Hf O Hf Hf Hf O O O Hf O Hf Hf O O O Hf Hf O Hf O Hf O O Hf O O O Hf O Hf Hf Hf O Hf O O O O O Te Te O O O Cs O Te O Te Cs Cs O O Cs", "tags": "110000110001111101010001101100011000100010010101110001001001010101101000212111222211222212122122111221111212222212121111211221222122111112122111111111111111111111", "positions_angstrom": [[3.088, 5.751, 17.362], [0.754, 1.155, 9.14], [7.84, 9.416, 5.564], [8.157, 5.403, 7.354], [1.144, 0.239, 5.811], [3.814, 4.537, 5.552], [6.771, 8.731, 10.119], [6.819, 0.894, 9.582], [5.002, 1.686, 6.087], [2.759, 5.348, 6.514], [5.724, 2.92, 5.341], [4.704, 1.478, 12.072], [4.601, 10.144, 10.067], [4.471, 10.404, 11.695], [0.476, 4.247, 11.826], [3.675, 6.489, 12.139], [7.448, 3.324, 8.862], [9.532, 5.058, 11.423], [1.737, 1.59, 7.933], [2.951, 10.009, 12.208], [8.158, 5.497, 5.726], [0.932, 2.723, 5.613], [3.029, 6.828, 5.933], [9.329, 4.982, 9.747], [9.693, 8.256, 11.624], [9.995, 9.21, 8.617], [9.782, 8.543, 10.036], [1.212, 2.87, 11.425], [6.322, 9.556, 6.13], [4.019, 7.942, 6.548], [8.679, 4.283, 8.404], [5.113, 5.734, 9.946], [10.041, 6.677, 11.78], [1.177, 5.092, 6.413], [6.14, 9.698, 7.748], [0.122, 8.522, 5.568], [1.054, 1.472, 12.348], [4.744, 5.787, 8.41], [5.435, 4.437, 5.795], [9.903, 0.354, 8.666], [5.0, 5.84, 11.626], [5.652, 0.36, 5.47], [0.051, 3.935, 6.191], [5.098, 4.245, 12.114], [9.838, 3.474, 7.586], [5.049, 2.884, 9.91], [8.956, 8.503, 7.604], [1.474, 0.088, 10.165], [1.433, 10.467, 11.788], [6.219, 2.29, 8.985], [4.578, 7.365, 7.985], [5.369, 8.294, 5.716], [9.338, 4.465, 5.237], [6.694, 8.363, 11.716], [8.583, 6.984, 5.326], [2.973, 9.179, 6.458], [0.492, 2.471, 10.016], [1.333, 9.26, 6.415], [5.412, 1.902, 7.632], [2.806, 3.136, 11.294], [9.041, 8.372, 5.982], [5.609, 9.43, 12.367], [1.845, 1.586, 6.313], [8.237, 8.607, 12.24], [5.596, 4.886, 7.357], [4.427, 2.953, 11.397], [6.075, 9.965, 9.337], [3.397, 1.702, 5.904], [0.385, 9.259, 12.241], [3.217, 5.222, 8.097], [0.969, 8.95, 7.972], [6.674, 5.241, 5.096], [6.547, 7.723, 24.477], [8.224, 9.088, 17.368], [0.003, 5.984, 24.85], [4.285, 7.75, 19.242], [8.077, 9.472, 19.493], [6.676, 2.335, 20.725], [2.445, 9.48, 24.898], [5.25, 9.472, 24.847], [2.763, 4.225, 23.074], [0.044, 4.236, 22.887], [4.152, 9.422, 21.223], [4.172, 2.499, 21.254], [2.445, 5.975, 24.892], [8.019, 0.726, 23.086], [6.545, 0.724, 24.474], [7.691, 9.477, 24.904], [0.341, 4.242, 20.779], [0.05, 0.727, 22.89], [7.762, 2.239, 17.436], [10.495, 2.488, 24.841], [2.769, 0.725, 23.082], [1.459, 6.0, 21.051], [5.3, 7.717, 22.889], [8.022, 7.73, 23.093], [2.984, 9.354, 19.472], [6.952, 4.296, 19.207], [6.51, 0.286, 18.853], [5.293, 4.222, 22.881], [2.439, 2.48, 24.892], [3.966, 0.757, 19.404], [5.44, 0.684, 20.779], [9.403, 9.409, 21.179], [2.913, 2.578, 19.514], [0.052, 7.741, 22.898], [1.434, 0.772, 18.838], [8.016, 4.231, 23.081], [3.883, 5.974, 23.364], [7.686, 2.477, 24.892], [9.134, 5.98, 23.377], [1.296, 4.229, 24.47], [2.92, 5.96, 19.488], [5.298, 0.719, 22.886], [1.443, 9.574, 20.854], [5.248, 5.968, 24.842], [5.596, 7.694, 20.801], [9.196, 0.754, 19.348], [0.404, 7.736, 20.782], [8.106, 5.914, 19.532], [5.244, 2.475, 24.84], [8.377, 6.228, 17.452], [4.222, 4.186, 19.314], [1.301, 7.73, 24.48], [1.296, 0.729, 24.475], [4.162, 5.984, 21.191], [3.885, 9.476, 23.369], [7.691, 5.973, 24.902], [9.129, 2.48, 23.367], [7.045, 7.682, 19.344], [0.001, 9.488, 24.861], [3.88, 2.476, 23.363], [9.412, 2.505, 21.234], [6.68, 5.933, 21.076], [6.681, 9.544, 21.004], [8.231, 2.636, 19.427], [9.642, 7.824, 19.112], [6.541, 4.224, 24.469], [0.175, 0.725, 20.747], [9.138, 9.48, 23.381], [2.77, 7.728, 23.086], [5.573, 4.203, 20.768], [1.41, 2.373, 20.894], [9.426, 6.056, 21.155], [6.283, 6.83, 12.001], [9.481, 4.222, 19.277], [1.768, 7.682, 19.212], [3.093, 4.189, 16.273], [6.058, 1.384, 17.263], [1.709, 4.283, 19.281], [0.373, 9.453, 16.822], [1.437, 4.324, 15.509], [1.999, 6.984, 10.051], [6.256, 0.276, 15.853], [9.506, 7.755, 17.136], [8.376, 4.568, 12.316], [1.596, 0.35, 16.956], [1.838, 7.081, 14.169], [5.574, 7.916, 16.457], [3.063, 9.738, 17.35], [2.89, 2.635, 17.402], [9.042, 3.667, 14.953]]}, "structure_after_r2SCAN": {"cell_angstrom": [10.5, 10.5, 30.0], "elements": "O Si O O O O O O Si Si O O O Si O O O Si O O Si O O O Si Si O Si Si Si Si O O O O O O Si Si O Si O Si O O O O O Si Si O O O Si O O O Si O O Si O Si O O Si Si O O O O O Hf O O O Hf O O O O O O O O O Hf O Hf O O O O O O O Hf O O O O O Hf O Hf O O O Hf O Hf Hf Hf O O O Hf O Hf Hf O O O Hf Hf O Hf O Hf O O Hf O O O Hf O Hf Hf Hf O Hf O O O O O Te Te O O O Cs O Te O Te Cs Cs O O Cs", "tags": "110000110001111101010001101100011000100010010101110001001001010101101000212111222211222212122122111221111212222212121111211221222122111112122111111111111111111111", "positions_angstrom": [[2.775, 4.791, 16.462], [0.762, 1.15, 9.148], [7.84, 9.416, 5.564], [8.157, 5.403, 7.354], [1.144, 0.239, 5.811], [3.814, 4.537, 5.552], [6.798, 8.713, 10.079], [6.844, 0.886, 9.572], [5.002, 1.686, 6.087], [2.759, 5.348, 6.514], [5.724, 2.92, 5.341], [4.741, 1.449, 12.082], [4.612, 10.155, 10.04], [4.487, 10.38, 11.677], [0.492, 4.255, 11.78], [3.775, 6.464, 12.201], [7.448, 3.324, 8.862], [9.54, 5.044, 11.4], [1.737, 1.59, 7.933], [2.966, 9.999, 12.176], [8.158, 5.497, 5.726], [0.932, 2.723, 5.613], [3.029, 6.828, 5.933], [9.328, 4.986, 9.731], [9.708, 8.241, 11.615], [9.995, 9.21, 8.617], [9.793, 8.53, 10.028], [1.233, 2.853, 11.466], [6.322, 9.556, 6.13], [4.019, 7.942, 6.548], [8.679, 4.283, 8.404], [5.115, 5.711, 9.941], [10.034, 6.659, 11.75], [1.177, 5.092, 6.413], [6.14, 9.698, 7.748], [0.122, 8.522, 5.568], [1.022, 1.416, 12.311], [4.744, 5.787, 8.41], [5.435, 4.437, 5.795], [9.903, 0.354, 8.666], [5.064, 5.803, 11.616], [5.652, 0.36, 5.47], [0.051, 3.935, 6.191], [5.14, 4.207, 12.103], [9.838, 3.474, 7.586], [5.057, 2.857, 9.909], [8.956, 8.503, 7.604], [1.488, 0.053, 10.135], [1.447, 10.435, 11.76], [6.23, 2.278, 8.982], [4.578, 7.365, 7.985], [5.369, 8.294, 5.716], [9.338, 4.465, 5.237], [6.725, 8.338, 11.675], [8.583, 6.984, 5.326], [2.973, 9.179, 6.458], [0.528, 2.462, 10.032], [1.333, 9.26, 6.415], [5.412, 1.902, 7.632], [2.829, 3.094, 11.297], [9.041, 8.372, 5.982], [5.617, 9.378, 12.286], [1.845, 1.586, 6.313], [8.252, 8.608, 12.222], [5.596, 4.886, 7.357], [4.445, 2.917, 11.398], [6.09, 9.962, 9.333], [3.397, 1.702, 5.904], [0.409, 9.226, 12.223], [3.217, 5.222, 8.097], [0.969, 8.95, 7.972], [6.674, 5.241, 5.096], [6.199, 6.754, 23.553], [7.819, 8.146, 16.462], [-0.345, 5.015, 23.926], [3.941, 6.779, 18.317], [7.714, 8.526, 18.602], [6.319, 1.369, 19.82], [2.097, 8.511, 23.974], [4.902, 8.503, 23.923], [2.416, 3.256, 22.15], [-0.304, 3.267, 21.963], [3.797, 8.45, 20.293], [3.812, 1.527, 20.316], [2.098, 5.006, 23.968], [7.672, -0.243, 22.162], [6.198, -0.246, 23.55], [7.344, 8.508, 23.98], [-0.014, 3.278, 19.857], [-0.297, -0.242, 21.966], [7.447, 1.262, 16.523], [10.148, 1.518, 23.917], [2.422, -0.244, 22.158], [1.11, 5.037, 20.134], [4.953, 6.748, 21.965], [7.674, 6.761, 22.169], [2.644, 8.355, 18.534], [6.6, 3.323, 18.284], [6.156, -0.635, 17.958], [4.945, 3.253, 21.957], [2.092, 1.51, 23.968], [3.593, -0.227, 18.462], [5.066, -0.28, 19.858], [9.057, 8.441, 20.267], [2.541, 1.602, 18.587], [-0.296, 6.772, 21.974], [1.044, -0.075, 17.887], [7.668, 3.262, 22.157], [3.536, 5.005, 22.44], [7.339, 1.508, 23.968], [8.786, 5.011, 22.453], [0.948, 3.26, 23.546], [2.57, 4.982, 18.58], [4.951, -0.25, 21.962], [1.092, 8.619, 19.877], [4.901, 4.999, 23.918], [5.248, 6.727, 19.884], [8.842, -0.212, 18.451], [0.054, 6.772, 19.857], [7.747, 4.943, 18.619], [4.897, 1.506, 23.916], [8.052, 5.287, 16.541], [3.876, 3.205, 18.368], [0.954, 6.761, 23.556], [0.949, -0.24, 23.551], [3.817, 5.009, 20.263], [3.538, 8.507, 22.445], [7.344, 5.004, 23.978], [8.782, 1.511, 22.443], [6.704, 6.719, 18.454], [-0.346, 8.519, 23.937], [3.532, 1.507, 22.439], [9.059, 1.552, 20.309], [6.33, 4.956, 20.155], [6.324, 8.588, 20.098], [7.877, 1.664, 18.531], [9.294, 6.91, 18.185], [6.194, 3.255, 23.545], [-0.171, -0.233, 19.831], [8.79, 8.511, 22.457], [2.422, 6.759, 22.162], [5.216, 3.229, 19.842], [1.059, 1.412, 19.994], [9.078, 5.097, 20.217], [6.363, 6.787, 11.942], [9.132, 3.247, 18.341], [1.411, 6.691, 18.272], [3.13, 3.228, 15.458], [5.729, 0.465, 16.378], [1.356, 3.313, 18.367], [-0.069, 8.615, 15.902], [1.74, 3.41, 14.297], [2.088, 7.067, 10.13], [5.842, -0.693, 15.016], [9.109, 6.848, 16.236], [8.395, 4.53, 12.293], [1.209, -0.562, 16.04], [1.671, 6.425, 14.074], [5.265, 6.965, 15.474], [2.608, 8.749, 16.428], [2.54, 1.708, 16.462], [9.118, 2.956, 14.582]]}, "run_times": ["melt and quench of 2 cells with the learned potential PET-MAD, 64 runs (162 atoms): 2,031 to 5,428 s each on 4 vCPUs (AMD EPYC, Intel Xeon).", "r²SCAN relaxation, 127 runs (162 atoms): 138 to 1,164 s each on 16 vCPUs (AMD EPYC, Intel Xeon).", "HSE06 single point, 4 runs (162 atoms): 661 to 1,314 s each on 16 vCPUs (AMD EPYC, Intel Xeon)."]}